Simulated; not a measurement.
{"formula": "MgCoSn", "space_group": "P4/nmm", "property": "Mössbauer parameters", "of": {"nucleus": "119Sn"}, "method": {"name": "r²SCAN", "program": "dft", "known_error": "In our tests its isomer shifts missed 27 measured ones by 0.12 mm/s on average, and its splittings were typically a quarter off, and too large for tin(II)."}, "notes": ["The parameters are for atoms at rest. Velocities are for the γ ray of 23.87 keV. The splitting has the sign of eQVzz, for the excited level's tabulated quadrupole moment Q of −132 mb (Stone, IAEA, INDC(NDS)-0833, 2021).", "The hyperfine field rests on the calculated magnetic order, leaves out its orbital and dipolar parts, and isn't given as a value. At Sb in Pd₂MnSb it was 15% too large (Phys. Rev. C 13, OSTI 7362589).", "The isomer shift is against CaSnO₃ or SnO₂, from the density at the nucleus by a straight line that is fitted to the measured shifts of 27 sites. How well it ranks similar crystals hasn't been tested.", "Spin–orbit coupling is left out, which can move the gradients at and beside Sn. In our tests it moved some heavy elements' by next to nothing, and Bi's in Bi₂Se₃ by over half.", "The gradients are those of the magnetic state, whose order, uneven filling of the orbitals or slight distortion can give a site a gradient or an asymmetry that the structure's symmetry forbids.", "The remaining notes are on the crystal's structure and ground state.", "r²SCAN puts the magnetic metals Cr, Fe and Co too low in energy beside many of their compounds, so one that has been made can seem unstable, most of all where that element is among its competing phases. r²SCAN puts grey tin, the reference for Sn, about 0.1 eV per atom too far below white tin, the metal (against the real difference in Mehl et al., arXiv:2010.07168). So a metal's formation energy can be about 0.1 eV too high for each Sn atom, as our fit to measured intermetallics also finds, with a wide scatter. That changes its energy above the hull only where elemental Sn is a competing phase.", "r²SCAN can give a metal moments that are too large, or that the real one lacks, and can choose the wrong order."], "caution": "The crystal's structure or ground state is in some doubt; see the notes after the results.", "values": {"sites": {"Sn": {"isomer_shift_mm_per_s": 1.76, "quadrupole_splitting_mm_per_s": -0.07, "Vzz_1e21_V_per_m2": 0.83, "asymmetry": 0.18, "Vzz_axis": "at right angles to c", "contact_hyperfine_field_T": null}}}, "structure": {"origin_choice": 2, "cell": {"a": 4.237, "c": 6.196}, "sites": [["Mg", "2c", 0.25, 0.25, 0.2798], ["Co", "2a", 0.75, 0.25, 0], ["Sn", "2c", 0.25, 0.25, 0.7608]], "relaxed_in": "r²SCAN", "starting_structure": "a calculated one from the Alexandria database"}, "ground_state": {"method": "r²SCAN", "program": "dft", "energy_above_hull_meV_per_atom": 85, "magnetic_order": "antiferromagnetic"}, "notes_on_the_results": {"notes": ["At Sn the calculation gives a contact hyperfine field of zero.", "By Löwdin's projections, Sn's valence shell holds 1.63 s and 3.60 p electrons, of which the p orbital along the axis of Vzz holds 1.18 electrons, and the two across it 1.21 each on average. These counts move charge from anions to cations, so they compare only between sites with like neighbours, and to about 0.03 electron. In our tests an imbalance of under 0.2 electron followed the gradient poorly. In a few test crystals an s electron was worth about +3.6 mm/s of shift, and a p electron −0.4.", "The remaining notes are on the crystal's structure and ground state.", "In its magnetic order, a distortion strains the crystal by up to 1.0%, which is averaged out in the structure that is given."]}, "run_times": {"this_property": ["r²SCAN single point with electric field gradients, 2 runs (12 atoms, spin-polarised): 53 s (432 k-points) and 69 s (864 k-points) on 16 vCPUs (AMD EPYC).", "r²SCAN single point (12 atoms, 400 k-points, spin-polarised): 59 s on 16 vCPUs (AMD EPYC).", "Together these used 48 vCPU-minutes."]}}